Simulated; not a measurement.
{"formula": "Ra2CuCl6", "space_group": "P2_1/c", "property": "relaxed structure and formation energy", "method": {"name": "r²SCAN+U+rVV10 (U = 3 eV on Cu)", "program": "dft", "known_error": "On oxides, oxysalts and halides of mono- and divalent Cu in our tests, each left out of the fit of its elements' energies, it missed measured formation enthalpies by 0.02 eV per atom on average."}, "notes": ["DFT took every step of the relaxation. No distortion of lower symmetry was looked for, except any that an order of spins or orbitals brings, so the crystal may be unstable against one.", "The values with spin–orbit coupling rest on a further run, with no atom moved and the spins started along c. All the others leave it out.", "The hull is built from a list of measured and predicted phases of these elements, in the same method. Most of those were relaxed by a learned potential and then loosely by DFT, which in a few left the potential's cell as it was.", "The energies of the metals with a U, and of O₂, F₂ and Cl₂, each have a shift that is fitted to measured formation enthalpies.", "A label such as Cl1 counts that element's sites, in the structure's order.", "The formation energy is relative to bcc Ra, Cu's fitted energy and Cl₂'s fitted energy.", "Our list of phases has no other structure of this formula, so none was compared.", "Nearly all the compounds of Ra from which the hull is built are copies of like elements' compounds, so a missing competing phase is likelier than usual.", "Radium has no stable isotope, so this crystal is radioactive.", "In our tests on five chlorides and bromides, the gap in r²SCAN with a U was up to 1.5 eV too narrow.", "r²SCAN+U+rVV10 can choose the wrong magnetic order, or give one to a crystal that really has none."], "caution": "Some of these results are doubtful; see the notes after them.", "structure": {"cell": {"a": 6.495, "b": 8.265, "c": 11.519, "beta": 122.95}, "sites": [["Ra", "4e", 0.2878, 0.107, 0.7361], ["Cu", "2a", 0, 0, 0], ["Cl", "4e", 0.1646, 0.0093, 0.2341], ["Cl", "4e", 0.2262, 0.692, 0.0448], ["Cl", "4e", 0.3352, 0.1478, 0.033]], "relaxed_in": "r²SCAN+U+rVV10 (U = 3 eV on Cu)", "before_relaxation": {"source": "a guess, made by putting other elements into another crystal's structure, with its cell estimated from like compounds, by learned potentials and a fit to DFT's volumes", "space_group": "P2_1/c", "cell": {"a": 6.481, "b": 8.471, "c": 11.364, "beta": 123.21}, "sites": [["Ra", "4e", 0.2819, 0.1061, 0.7374], ["Cu", "2a", 0, 0, 0], ["Cl", "4e", 0.1658, 0.0155, 0.2407], ["Cl", "4e", 0.2213, 0.694, 0.0524], ["Cl", "4e", 0.3511, 0.1552, 0.0391]]}}, "values": {"formation_energy_eV_per_atom": -2.17, "energy_above_hull_meV_per_atom": 12, "band_gap_eV": 1.56, "gap_is_direct": false, "least_direct_gap_eV": 1.61, "density_g_per_cm3": 4.66, "volume_Å3_per_atom": 28.83, "magnetic_order": "ferromagnetic", "kind_of_order_is_decided_in_this_method": false, "net_moment_μB_per_formula_unit": 1.0, "formation_energy_with_spin_orbit_eV_per_atom": -2.167, "band_gap_with_spin_orbit_eV": 1.55, "dimensions_of_bonding": 3, "is_polar": false, "nearest_neighbours_Å": {"Cu–Cl": 2.3, "Ra–Cl": 3.19}, "neighbours": {"Ra": "9 Cl at 3.19 to 3.52 Å", "Cu": "6 Cl (2 at 2.30, 2 at 2.34 and 2 at 2.84 Å) [CuCl₆ octahedron, uneven bonds, angles 85 to 95°]", "Cl1": "1 Cu at 2.30 Å and 3 Ra (1 at 3.27, 1 at 3.28 and 1 at 3.52 Å)", "Cl2": "1 Cu at 2.84 Å and 3 Ra (1 at 3.19, 1 at 3.22 and 1 at 3.23 Å)", "Cl3": "1 Cu at 2.34 Å and 3 Ra (2 at 3.23 and 1 at 3.28 Å)"}, "shortest_distances_of_other_pairs_Å": {"Ra–Cu": 3.99}, "lowest_mixture_of_other_formulas": [{"formula": "RaCl2", "space_group": "Pnma", "share_of_atoms": 0.667, "formation_energy_eV_per_atom": -2.896, "structure_is_by_analogy": true}, {"formula": "CuCl2", "space_group": "C2/m", "share_of_atoms": 0.333, "formation_energy_eV_per_atom": -0.754, "structure_is_from": "the Materials Project"}], "energy_above_that_mixture_meV_per_atom": 12, "lower_form_from_a_second_start": {"space_group": "I4/mmm", "cell": {"a": 6.731, "c": 10.089}, "sites": [["Ra", "4d", 0, 0.5, 0.25], ["Cu", "2a", 0, 0, 0], ["Cl", "4e", 0, 0, 0.2594], ["Cl", "8h", 0.2421, 0.2421, 0]]}}, "notes_on_the_results": {"notes": ["A second start reached a lower form with another magnetic state, so the kind of order isn't decided.", "The lowest orders that were compared lie within 1 meV per magnetic atom of each other, so in this method the crystal would order only below about 10 K, if at all, unless other pairs of spins couple more strongly.", "Through its 9 Cl, Ra shares faces with 2 Ra and 2 Cu, edges with 2 Ra and 1 Cu, and corners with 8 Ra and 1 Cu. Through its 6 Cl, Cu shares faces with 4 Ra, edges with 2 Ra, and corners with 2 Ra.", "Started from a learned potential's guess instead, DFT relaxes the crystal into another form, with space group I4/mmm and 25.40 Å³ per atom, which is 11 meV per atom lower, and which the energy above the hull doesn't count. That form is antiferromagnetic, with moments of up to 0.59 μB within atomic spheres.", "Neighbours in that form: Ra has 12 Cl (4 at 3.37 and 8 at 3.47 Å) [RaCl₁₂ cuboctahedron]. Cu has 6 Cl (4 at 2.30 and 2 at 2.62 Å) [CuCl₆ octahedron, uneven bonds]. Cl1 has 1 Cu at 2.62 Å and 4 Ra at 3.37 Å. Cl2 has 1 Cu at 2.30 Å and 4 Ra at 3.47 Å.", "The other values and the later notes are of the crystal, and not of that form.", "The relaxed crystal is itself among the listed phases, one built by analogy with a form of Ba₂CuCl₆.", "The magnetic order is undecided, since the lowest states are too close to rank with confidence.", "Occupations of the d shells' natural orbitals, out of 1 for each spin, with U = 3 eV on Cu: Cu, majority 1.00 × 3, 0.99 × 2 and minority 1.00 × 3, 0.99, 0.45.", "The electrons with a U may settle in several states, and this is the lowest that a search found in this cell.", "The band gap runs from the top of the valence bands at Γ in the majority spin to the bottom of the conduction bands at Γ in the other. The least direct gap within one spin lies at Γ."]}, "run_times": {"relaxation_and_ground_state": ["The learned potential PET-MAD, first guess at the structure, which DFT may not use (18 atoms): 17 s on 4 vCPUs (AMD EPYC).", "r²SCAN+U+rVV10 single point, 18 runs (spin-polarised): from 28 s (18 atoms, 18 k-points, light settings) to 1.9 min (18 atoms, 72 k-points) on 16 vCPUs, summing to 17 min.", "r²SCAN+U+rVV10 single point, 8 runs (18 atoms, light settings): from 49 s (18 k-points) to 2.5 min (18 k-points, spin-polarised) on 4 vCPUs (Intel Xeon), summing to 13 min.", "r²SCAN+U+rVV10 search for the lowest filling of the orbitals, 3 runs (18 atoms, spin-polarised, light settings): from 63 s (6 k-points) to 5.8 min (8 k-points) on 4 vCPUs (Intel Xeon), summing to 8.0 min.", "r²SCAN+U+rVV10 search for the lowest filling of the orbitals (36 atoms, 4 k-points, spin-polarised, light settings): 53 s on 16 vCPUs (Intel Xeon).", "r²SCAN+U+rVV10 relaxation, 7 runs (spin-polarised): from 63 s (18 atoms, 90 k-points, 2 steps) to 24 min (36 atoms, 18 k-points, 14 steps) on 16 vCPUs, summing to 54 min.", "r²SCAN+U+rVV10 single point with band energies, 3 runs (18 atoms, spin-polarised): from 44 s (12 k-points, bands at 16 k-points) to 1.8 min (72 k-points, bands at 11 k-points) on 16 vCPUs (Intel Xeon), summing to 4.2 min.", "r²SCAN+U+rVV10+SOC single point with band energies (18 atoms, 12 k-points, bands at 16 k-points): 4.8 min on 16 vCPUs (Intel Xeon).", "Together these used 23 vCPU-hours."]}}